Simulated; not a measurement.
{"material": "amorphous Zn₀.₇Ti₀.₃O₁.₃ on GaN", "family": "amorphous insulators on GaN and silicon carbide", "design": {"channel": "GaN", "host": "Zn", "guest": "Ti", "share": 0.3, "nitrogen": 0}, "what": "one cell of amorphous Zn₀.₇Ti₀.₃O₁.₃", "formula": "Ti16Zn38O70", "method": "Quenched from the melt with the learned potential PET-MAD, which also gave the vibrations, and relaxed with its cell in r²SCAN (our DFT code). The gap with vibrations is from one snapshot, so its difference from the gap at rest is noisy. A gap is at Γ. It passes over one filled level for every 20 anions, and up to as many empty ones that are spread over fewer than ten atoms. The optical permittivity is from r²SCAN in VASP.", "check_against_measurements": {"summary": "Barriers for holes were compared with 18 photoemission values from three groups, mostly of simple oxides on GaN. A change of insulator within one group's values was 0.63 eV off, against 1.03 eV for predicting no change, but among the metal oxides alone it was hardly better than predicting no change. Barriers for electrons failed the same check (1.6 eV off, no better than no change), and oxynitrides, the interface's own dipole and the other properties are unchecked.", "properties": {"barrier for holes": {"bar": "missed, with an error in a change of 0.63 eV, where 0.5 was allowed and predicting no change gives 1.03", "least_change_taken_as_resolved": "0.65 eV"}}, "failed": {"barrier for electrons": "an error in a change of 1.63 eV, against a bar of 0.50 and 1.60 for predicting no change"}}, "known_limit": "Against 12 measured cases on GaN and SiC, ten of this method's conduction edges were within about 0.8 eV, as often high as low. MgO's was about 3 eV too low, and that of an oxide of Al and Ti 1.5 eV too high. So a change in the barrier for electrons between insulators was no better than predicting none.", "caveats": ["By our own rule, a cell is partly crystallised if its cations' strongest Bragg peak is over half a perfect crystal's. Glassy ones have 0.15 to 0.4 of it, and some lie between.", "The hybrid's gaps of these glasses can miss those of real films by about 2 eV either way. Silica's is 9.9 eV against a measured 8.9 (Afanas'ev and Stesmans, 2000), and MgO's barriers on GaN are 2.3 eV for holes and 0.1 for electrons, against a measured 1.2 and 2.8 (Supardan and colleagues, 2019)."], "quench_ps": 15.6, "partly_crystallised": false, "density_g_cm3": 4.716, "optical_permittivity_zz": 4.217, "gap_ev": {"r2scan": 2.798, "hse06": 4.017, "dielectric_dependent_pbe0": 4.629, "dielectric_dependent_pbe0_with_vibrations": 4.482}, "cations": {"Ti": {"anions_around": 5.062, "median_bond_angstrom": 1.883}, "Zn": {"anions_around": 4.105, "median_bond_angstrom": 1.983}}, "largest_force_left_ev_angstrom": 0.041, "structure_from_learned_potential": {"lattice_angstrom": [[11.542, 0.0, 0.0], [0.0, 11.542, 0.0], [0.0, 0.0, 11.542]], "sites_fractional": [["O", 0.1001, 0.9443, 0.4554], ["Zn", 0.1507, 0.7895, 0.4206], ["O", 0.3234, 0.957, 0.6044], ["Zn", 0.6719, 0.5449, 0.4846], ["Zn", 0.8538, 0.1661, 0.6304], ["Zn", 0.8913, 0.9441, 0.0184], ["Ti", 0.87, 0.6822, 0.4571], ["O", 0.4304, 0.3674, 0.4204], ["O", 0.6612, 0.5859, 0.7068], ["O", 0.7126, 0.446, 0.3471], ["Zn", 0.3405, 0.7718, 0.2309], ["Zn", 0.3682, 0.6565, 0.4742], ["Zn", 0.273, 0.153, 0.9043], ["Zn", 0.068, 0.4621, 0.1403], ["O", 0.562, 0.0615, 0.7212], ["O", 0.8499, 0.9491, 0.325], ["Ti", 0.6031, 0.9337, 0.1077], ["O", 0.6472, 0.3896, 0.5631], ["Ti", 0.1141, 0.9523, 0.8715], ["O", 0.787, 0.2213, 0.2973], ["O", 0.455, 0.4054, 0.9923], ["Zn", 0.6902, 0.8303, 0.8877], ["Ti", 0.7661, 0.3675, 0.0267], ["Zn", 0.3832, 0.4299, 0.835], ["Ti", 0.3512, 0.1047, 0.1981], ["Zn", 0.8539, 0.4959, 0.2713], ["Zn", 0.3687, 0.5424, 0.0752], ["Zn", 0.8941, 0.6454, 0.0342], ["O", 0.4989, 0.6324, 0.8691], ["O", 0.5814, 0.9288, 0.4948], ["O", 0.3372, 0.7183, 0.0775], ["O", 0.2241, 0.3075, 0.3623], ["Zn", 0.0955, 0.525, 0.4161], ["O", 0.6901, 0.7132, 0.4626], ["O", 0.4238, 0.9729, 0.144], ["O", 0.3074, 0.9927, 0.889], ["O", 0.7551, 0.2551, 0.7353], ["Ti", 0.6963, 0.4006, 0.7245], ["O", 0.4472, 0.5123, 0.2271], ["O", 0.5302, 0.8763, 0.9439], ["O", 0.1382, 0.8562, 0.9986], ["O", 0.0356, 0.678, 0.4582], ["Zn", 0.0725, 0.7738, 0.1457], ["Zn", 0.4749, 0.0085, 0.8558], ["Zn", 0.1593, 0.0227, 0.5917], ["Zn", 0.6876, 0.8281, 0.5861], ["O", 0.2348, 0.7258, 0.5707], ["Zn", 0.9326, 0.9615, 0.4691], ["O", 0.8714, 0.822, 0.5461], ["O", 0.0252, 0.3022, 0.7323], ["O", 0.4554, 0.7734, 0.6703], ["O", 0.099, 0.1074, 0.91], ["O", 0.7574, 0.8507, 0.7358], ["O", 0.8554, 0.4664, 0.7375], ["Zn", 0.5833, 0.8006, 0.3658], ["Zn", 0.2829, 0.9264, 0.0511], ["O", 0.1807, 0.8251, 0.2598], ["Zn", 0.5855, 0.4393, 0.2498], ["Ti", 0.958, 0.4093, 0.6293], ["Zn", 0.2205, 0.3724, 0.9931], ["O", 0.4118, 0.7953, 0.3778], ["O", 0.2586, 0.562, 0.3826], ["O", 0.0707, 0.3167, 0.0394], ["O", 0.2663, 0.3001, 0.8379], ["O", 0.0615, 0.6176, 0.0638], ["O", 0.9125, 0.8011, 0.1064], ["Ti", 0.47, 0.41, 0.5795], ["O", 0.2411, 0.4423, 0.1658], ["O", 0.5327, 0.162, 0.942], ["O", 0.9162, 0.2992, 0.5179], ["O", 0.3126, 0.0757, 0.3562], ["O", 0.7762, 0.679, 0.9163], ["O", 0.4694, 0.2164, 0.218], ["Zn", 0.6441, 0.5802, 0.914], ["O", 0.9326, 0.022, 0.6316], ["O", 0.0114, 0.1329, 0.3262], ["O", 0.5013, 0.5694, 0.5269], ["Zn", 0.7528, 0.3021, 0.4456], ["Ti", 0.2968, 0.8213, 0.684], ["O", 0.8564, 0.6647, 0.3011], ["O", 0.3899, 0.5172, 0.6916], ["Ti", 0.585, 0.0745, 0.5632], ["O", 0.8475, 0.2565, 0.9699], ["O", 0.9726, 0.7192, 0.7271], ["O", 0.2728, 0.7569, 0.8284], ["O", 0.2684, 0.5231, 0.9352], ["Zn", 0.1876, 0.6675, 0.9552], ["Zn", 0.0767, 0.1548, 0.0849], ["Ti", 0.3191, 0.4391, 0.3054], ["O", 0.6367, 0.3256, 0.1215], ["Zn", 0.8291, 0.6333, 0.7564], ["Ti", 0.9167, 0.8751, 0.7092], ["Ti", 0.4845, 0.2672, 0.0497], ["Ti", 0.8728, 0.0915, 0.2579], ["O", 0.1866, 0.1795, 0.5534], ["O", 0.8447, 0.4882, 0.0984], ["O", 0.3395, 0.3187, 0.6056], ["Zn", 0.4113, 0.7609, 0.93], ["Ti", 0.5033, 0.6282, 0.7056], ["O", 0.6612, 0.0438, 0.1945], ["O", 0.9317, 0.0733, 0.1136], ["Zn", 0.9922, 0.2635, 0.8904], ["O", 0.1298, 0.9106, 0.7179], ["O", 0.0897, 0.4864, 0.5889], ["Zn", 0.3962, 0.9548, 0.4544], ["Zn", 0.8037, 0.8107, 0.2324], ["O", 0.9527, 0.9265, 0.8619], ["Ti", 0.3203, 0.2284, 0.4694], ["Zn", 0.0868, 0.6536, 0.6276], ["O", 0.4658, 0.1465, 0.497], ["O", 0.6907, 0.4246, 0.8991], ["Zn", 0.0462, 0.2838, 0.3844], ["Zn", 0.1899, 0.2884, 0.6891], ["O", 0.3293, 0.2068, 0.0603], ["O", 0.7178, 0.145, 0.5242], ["Zn", 0.1446, 0.0143, 0.3111], ["Zn", 0.6025, 0.206, 0.798], ["Zn", 0.6331, 0.1958, 0.244], ["O", 0.0104, 0.4343, 0.3034], ["O", 0.7274, 0.9348, 0.0098], ["O", 0.6333, 0.8101, 0.206], ["O", 0.5336, 0.3573, 0.7403], ["O", 0.196, 0.0579, 0.1553], ["O", 0.8571, 0.5446, 0.5265]]}, "structure_after_r2scan": {"lattice_angstrom": [[11.386, 0.113, 0.003], [0.113, 11.715, -0.034], [0.003, -0.034, 11.537]], "sites_fractional": [["O", 0.1038, 0.947, 0.4546], ["Zn", 0.143, 0.7912, 0.4171], ["O", 0.332, 0.95, 0.6009], ["Zn", 0.6708, 0.5489, 0.4905], ["Zn", 0.8568, 0.1674, 0.6294], ["Zn", 0.8952, 0.9416, 0.0167], ["Ti", 0.8621, 0.689, 0.4618], ["O", 0.4339, 0.3728, 0.4173], ["O", 0.655, 0.5783, 0.7143], ["O", 0.7116, 0.4512, 0.3518], ["Zn", 0.339, 0.7613, 0.2295], ["Zn", 0.3668, 0.655, 0.4717], ["Zn", 0.2752, 0.147, 0.9031], ["Zn", 0.0646, 0.463, 0.1343], ["O", 0.5653, 0.0599, 0.7193], ["O", 0.855, 0.9519, 0.3249], ["Ti", 0.6084, 0.94, 0.1069], ["O", 0.6499, 0.3907, 0.5663], ["Ti", 0.1066, 0.9538, 0.8695], ["O", 0.7892, 0.224, 0.3005], ["O", 0.4575, 0.3983, 0.9919], ["Zn", 0.6913, 0.825, 0.8887], ["Ti", 0.7676, 0.3687, 0.0299], ["Zn", 0.3829, 0.4202, 0.8337], ["Ti", 0.3536, 0.1079, 0.2001], ["Zn", 0.848, 0.5036, 0.27], ["Zn", 0.3717, 0.5371, 0.0712], ["Zn", 0.8958, 0.6467, 0.0312], ["O", 0.4967, 0.6296, 0.8803], ["O", 0.5707, 0.9371, 0.4864], ["O", 0.3362, 0.7083, 0.0771], ["O", 0.2226, 0.3077, 0.3621], ["Zn", 0.0919, 0.5262, 0.4147], ["O", 0.6829, 0.7206, 0.4774], ["O", 0.4294, 0.9798, 0.1423], ["O", 0.3144, 0.9906, 0.8893], ["O", 0.758, 0.2533, 0.7387], ["Ti", 0.6955, 0.3957, 0.7275], ["O", 0.4454, 0.5117, 0.2257], ["O", 0.532, 0.8746, 0.9467], ["O", 0.14, 0.8651, 0.9976], ["O", 0.0326, 0.6787, 0.4551], ["Zn", 0.0801, 0.7727, 0.1364], ["Zn", 0.4823, 0.0064, 0.8557], ["Zn", 0.1663, 0.0199, 0.5922], ["Zn", 0.6247, 0.8203, 0.6049], ["O", 0.2363, 0.7276, 0.5716], ["Zn", 0.9333, 0.9687, 0.4714], ["O", 0.8792, 0.8277, 0.543], ["O", 0.0277, 0.3049, 0.7325], ["O", 0.4691, 0.773, 0.6735], ["O", 0.0968, 0.1077, 0.9079], ["O", 0.7399, 0.847, 0.7284], ["O", 0.8533, 0.463, 0.7374], ["Zn", 0.5886, 0.8033, 0.3642], ["Zn", 0.2828, 0.937, 0.0513], ["O", 0.1804, 0.8254, 0.2575], ["Zn", 0.5824, 0.4334, 0.2567], ["Ti", 0.9605, 0.4099, 0.6291], ["Zn", 0.2275, 0.3618, 0.9995], ["O", 0.4138, 0.7883, 0.374], ["O", 0.2561, 0.5625, 0.3804], ["O", 0.0712, 0.3148, 0.0395], ["O", 0.2702, 0.2918, 0.8389], ["O", 0.0656, 0.618, 0.0567], ["O", 0.915, 0.7996, 0.1048], ["Ti", 0.4685, 0.4118, 0.5774], ["O", 0.2389, 0.4379, 0.1659], ["O", 0.5392, 0.1577, 0.9434], ["O", 0.9183, 0.3028, 0.5175], ["O", 0.3191, 0.0761, 0.3582], ["O", 0.7776, 0.6767, 0.9125], ["O", 0.4713, 0.217, 0.2198], ["Zn", 0.6478, 0.5776, 0.9155], ["O", 0.9301, 0.0211, 0.6353], ["O", 0.011, 0.1348, 0.3234], ["O", 0.4985, 0.5681, 0.5311], ["Zn", 0.7528, 0.3051, 0.4471], ["Ti", 0.2951, 0.8226, 0.685], ["O", 0.8445, 0.6689, 0.3061], ["O", 0.3877, 0.5159, 0.6964], ["Ti", 0.5854, 0.0784, 0.5611], ["O", 0.8494, 0.2575, 0.9729], ["O", 0.9662, 0.7216, 0.7241], ["O", 0.2799, 0.7476, 0.8262], ["O", 0.2675, 0.5106, 0.9345], ["Zn", 0.1935, 0.6576, 0.9468], ["Zn", 0.0737, 0.1557, 0.0846], ["Ti", 0.3177, 0.4395, 0.3041], ["O", 0.6387, 0.3255, 0.1249], ["Zn", 0.8292, 0.628, 0.7504], ["Ti", 0.8973, 0.8716, 0.701], ["Ti", 0.489, 0.2635, 0.0501], ["Ti", 0.8694, 0.0907, 0.2551], ["O", 0.1959, 0.1739, 0.5598], ["O", 0.8483, 0.4909, 0.0972], ["O", 0.3294, 0.3331, 0.5987], ["Zn", 0.4118, 0.7646, 0.9374], ["Ti", 0.4979, 0.6237, 0.718], ["O", 0.676, 0.0494, 0.1895], ["O", 0.9327, 0.0695, 0.1122], ["Zn", 0.9944, 0.2634, 0.8895], ["O", 0.1445, 0.9107, 0.7196], ["O", 0.0877, 0.4909, 0.5877], ["Zn", 0.3942, 0.9477, 0.4467], ["Zn", 0.8108, 0.8157, 0.2336], ["O", 0.9488, 0.9239, 0.8561], ["Ti", 0.3182, 0.2306, 0.4711], ["Zn", 0.0844, 0.6568, 0.6234], ["O", 0.4693, 0.1645, 0.5054], ["O", 0.6904, 0.4223, 0.9019], ["Zn", 0.0411, 0.2875, 0.371], ["Zn", 0.1929, 0.2871, 0.6912], ["O", 0.331, 0.207, 0.0608], ["O", 0.7201, 0.1454, 0.5228], ["Zn", 0.145, 0.0163, 0.3102], ["Zn", 0.6032, 0.2025, 0.7966], ["Zn", 0.6357, 0.1966, 0.2468], ["O", 0.0072, 0.4388, 0.3004], ["O", 0.7297, 0.9351, 0.0042], ["O", 0.6378, 0.8199, 0.206], ["O", 0.5312, 0.3517, 0.7402], ["O", 0.1975, 0.0615, 0.1559], ["O", 0.8521, 0.5552, 0.5351]]}, "run_times": ["r²SCAN and HSE06 on the channel's crystal in our DFT code (4 atoms): 11 s on 16 vCPUs (Intel Xeon).", "melt, quench and vibrations of the glass with PET-MAD, 6 runs (124 atoms): 2,600 to 3,142 s each on 4 vCPUs (AMD EPYC).", "r²SCAN relaxation of the glass in our DFT code, 6 runs (124 atoms): 195 to 1,601 s each on 16 vCPUs (AMD EPYC, Intel Xeon).", "levels of the glass in our DFT code, once with HSE06 and twice with dielectric-dependent PBE0, 6 runs (124 atoms): 443 to 730 s each on 16 vCPUs (AMD EPYC, Intel Xeon).", "melt and quench of the insulator on the channel with PET-MAD, 10 runs (308 atoms): 1,702 to 4,162 s each on 16 vCPUs (AMD EPYC).", "r²SCAN relaxation of the stack in our DFT code, 10 runs (398 atoms): 483 to 1,217 s each on 16 vCPUs (AMD EPYC, Intel Xeon)."]}